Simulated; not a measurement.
{"formula": "Mg3Ir2In", "space_group": "Cmmm", "property": "optical response and colour of a metal", "method": {"name": "r²SCAN", "program": "dft", "known_error": "In our tests on 21 metals, its reflectance near 633 nm missed the measured one by 4 percentage points in the median, but by 19 to 28 in copper, TiN and AuAl₂, and in an earlier test by 38 in VN."}, "notes": ["The spectrum is that of independent particles, without local fields or spin–orbit coupling. The free electrons' damping isn't calculated, but taken as 0.1 eV. The transitions between bands are smeared by 0.1 eV, and their lifetimes, which would smooth peaks and dips, are left out.", "A reflectance is a flat surface's at normal incidence, and the colour is that of its mirror reflection in daylight. They and ε are means over polarisations. The film is free-standing and has that mean ε, and the sunlight is AM1.5G. The sphere is far smaller than the wavelength, and a value for a range is a mean over photon energy.", "The lowest plasmon is taken as the first energy at which ε₁ rises through zero with an ε₂ under 2, or under 5 if that zero is sharp. The strongest peak of energy loss can lie far higher. Over 8 eV ε₁ often grazes zero, so the plasmon can be many eV wide, and another zero could have counted. Its energy hasn't been tested against measurement."], "structure": {"cell": {"a": 4.207, "b": 12.126, "c": 3.883}, "sites": [["Mg", "2a", 0, 0, 0], ["Mg", "4i", 0, 0.3215, 0], ["Ir", "4j", 0, 0.1641, 0.5], ["In", "2c", 0.5, 0, 0.5]], "relaxed_in": "r²SCAN", "starting_structure": "a calculated one from the Alexandria database"}, "values": {"unscreened_plasma_energy_of_free_electrons_eV": 5.4, "least_unscreened_plasma_energy_over_polarisations_eV": 4.67, "polarisation_of_plasmon_and_onset": "along c", "lowest_plasmon_eV": 15.7, "interband_onset_eV": null, "reflectance_percent": {"450 nm": 49, "550 nm": 56, "633 nm": 63, "650 nm": 64}, "permittivity_at_633_nm": {"ε1": -8.7, "ε2": 15}, "interband_ε2": {"0.5 eV": 71, "0.75 eV": 56, "1 eV": 42, "1.25 eV": 28, "1.5 eV": 21, "2 eV": 14, "3 eV": 12, "5 eV": 6.4}, "plasmonic_quality_−ε1/ε2_at_633_nm": 0.59, "colour_CIELAB": {"L*": 80, "a*": 3, "b*": 8, "C*": 8}, "sunlight_absorbed_by_an_opaque_piece_percent": 34, "daylight_through_a_10_nm_film_percent": 32, "width_of_hyperbolic_range_eV": 0.0, "absorption_of_a_small_sphere_in_water_um2_per_um3": {"400 to 700 nm": 20, "700 to 1350 nm": 4.4}, "mean_interband_ε2_from_800_to_2500_nm": 42}, "ground_state": {"method": "r²SCAN", "program": "dft", "energy_above_hull_meV_per_atom": 101, "magnetic_order": "none"}, "notes_on_the_results": {"notes": ["The free electrons' plasma energy is 5.40 eV (4.7 along a, 5.0 along b and 6.3 along c). The plasmon is given for light polarised along c, where the crystal conducts best. That polarisation's ε₁ first rises through zero at 6.52 eV, but with an ε₂ of 3.7 that is too damped to count as a plasmon. With such a loss a zero counts only if its width is under a fifth of its energy, and this one's width is 1.95 eV. The lowest zero that is sharp, or has little loss, is the plasmon at 15.70 eV.", "For light polarised along c, the ε₂ of the transitions between bands is already over 1 at 0.3 eV, the lowest energy that is looked at, so no onset is given. A clear window, in which it stays under 1 just above the plasmon, is looked for only where the plasmon lies under 5 eV.", "At 633 nm, depending on the polarisation, it reflects 61% along a, 61% along b and 68% along c, a contrast of 7 points.", "The absorption of a small sphere of it in water has no strong, clear peak between 0.5 and 5 eV, but rises to 82 μm² per μm³ by 5 eV. The sphere's plasmon needs ε₁ near −3.5 and a small ε₂.", "From 6.53 eV to 6.87 eV, ε₁ is negative for one polarisation and positive for another, and that is the widest of several such stretches. But to count as hyperbolic it has to be larger in size than ε₂ in both, and no such range is 0.05 eV wide. Within that stretch it comes nearest at 6.64 eV, where ε is −2.0 + 4.4i along a, −1.8 + 4.1i along b and 0.35 + 4.1i along c."]}, "run_times": {"this_property": ["r²SCAN single point with independent-particle optics (6 atoms, 560 k-points, 140-point k-mesh for the optics, 82 bands, k·p interpolation between the k-points): 80 s on 4 vCPUs (Intel Xeon)."]}}